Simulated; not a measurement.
{"formula": "Y3MnS6", "space_group": "Cmc2_1", "property": "electric field gradients and quadrupole couplings", "method": {"name": "r²SCAN", "program": "dft", "known_error": "In our tests on 74 crystals, none a known magnet or with a U, 83 quadrupole couplings lay typically 10% from the measured ones, but small ones can be far off, and in four salts with nearly degenerate d orbitals Fe's Mössbauer splittings were mostly 1.6 to 3 times too large."}, "notes": ["The gradients are for atoms at rest. Vzz is the tensor's principal value of largest size. A coupling is the size of eQVzz/h, for the isotope's tabulated quadrupole moment Q (Stone, IAEA, INDC(NDS)-0833, 2021). A site's number counts its element's sites in the structure's order.", "The remaining notes are on the crystal's structure and ground state.", "r²SCAN can choose the wrong magnetic order, or give one to a crystal that really has none."], "caution": "Some of these results are doubtful; see the notes after them.", "values": {"sites": {"Y1": {"Vzz_1e21_V_per_m2": 2.24, "asymmetry": 0.77}, "Y2": {"Vzz_1e21_V_per_m2": -5.87, "asymmetry": 0.58}, "Mn": {"Vzz_1e21_V_per_m2": -7.14, "asymmetry": 0.75, "Vzz_axis": "at 76° to its shortest bond (to S)", "isotope": "55Mn", "quadrupole_coupling_size_MHz": 57.0, "highest_NQR_line_MHz": 15.7}, "S1": {"Vzz_1e21_V_per_m2": -3.09, "asymmetry": 0.27, "isotope": "33S", "quadrupole_coupling_size_MHz": 5.19, "highest_NQR_line_MHz": 2.63}, "S2": {"Vzz_1e21_V_per_m2": -1.21, "asymmetry": 0.64, "isotope": "33S", "quadrupole_coupling_size_MHz": 2.04, "highest_NQR_line_MHz": 1.09}, "S3": {"Vzz_1e21_V_per_m2": 0.77, "asymmetry": 0.89, "isotope": "33S", "quadrupole_coupling_size_MHz": 1.29, "highest_NQR_line_MHz": 0.726}, "S4": {"Vzz_1e21_V_per_m2": 9.09, "asymmetry": 0.32, "isotope": "33S", "quadrupole_coupling_size_MHz": 15.3, "highest_NQR_line_MHz": 7.76}}}, "structure": {"cell": {"a": 10.475, "b": 13.359, "c": 6.549}, "sites": [["Y", "4a", 0, 0.0983, 0], ["Y", "8b", 0.1809, 0.4024, 0.0779], ["Mn", "4a", 0, 0.2979, 0.6122], ["S", "4a", 0, 0.2786, 0.2604], ["S", "4a", 0, 0.4611, 0.7644], ["S", "8b", 0.1636, 0.0278, 0.2889], ["S", "8b", 0.1623, 0.233, 0.7971]], "relaxed_in": "r²SCAN", "starting_structure": "a calculated one from the Alexandria database"}, "ground_state": {"method": "r²SCAN", "program": "dft", "energy_above_hull_meV_per_atom": 83, "magnetic_order": "antiferromagnetic"}, "notes_on_the_results": {"notes": ["By Löwdin's projections, Mn's d orbitals hold 5.36 electrons, and dxy + dx²−y² − (dxz + dyz)/2 − dz² is −0.18, with z along the axis of Vzz. These counts move charge from anions to cations, so they compare only between sites with like neighbours, and to about 0.03 electron. A positive imbalance makes Vzz more positive, but uneven p orbitals, which aren't counted, often outweigh it.", "The gradients are those of the magnetic state, whose order, uneven filling of the orbitals or slight distortion can give a site a gradient or an asymmetry that the structure's symmetry forbids. Where it makes a site's atoms differ, the largest is given. Vzz runs from −1.21 to −1.17 at S2. An NQR line leaves out the hyperfine field of that order, which would split it.", "Where the asymmetry is near 1, Vzz's sign and axis say little.", "The remaining notes are on the crystal's structure and ground state.", "Calculated moments can open a gap as narrow as this crystal's in one that is really a metal, as r²SCAN's do in TaSe₂, though a real gap may also be wider."]}, "run_times": {"this_property": ["r²SCAN single point with electric field gradients (40 atoms, 126 k-points, spin-polarised): 11 min on 16 vCPUs (AMD EPYC).", "r²SCAN single point (40 atoms, 126 k-points, spin-polarised): 15 min on 16 vCPUs (AMD EPYC).", "Together these used 7.0 vCPU-hours."]}}